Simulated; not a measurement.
{"formula": "Hf(HPO3)2", "space_group": "P-3m1", "property": "relaxed structure and formation energy", "method": {"name": "r²SCAN+rVV10", "program": "dft", "known_error": "On layered crystals in our tests, it missed measured formation enthalpies by 0.08 eV per atom and volumes by 1.9% on average. Its competing phases and elements may have used any of our builds. Put on one zero, their energies agreed within 0.13 meV per atom in nine of ten, but about one magnetic run in fifty ended in another state."}, "notes": ["The values with spin–orbit coupling rest on a further run, with no atom moved. All the others leave it out.", "The hull is built from a list of measured and predicted phases of these elements, in the same method. Most of those were relaxed by a learned potential and then loosely by DFT, which in a few left the potential's cell as it was.", "In our tests the cohesive energies of 22 transition metals missed by 0.4 eV per atom on average, and a compound carries its elements' errors in proportion.", "The formation energy is relative to hcp Hf, H₂ molecules, black P (measured enthalpies usually start from red P or else from white P, which lies higher) and O₂ molecules.", "The gap in r²SCAN+rVV10 is typically 20 to 30% too narrow, by our tests."], "caution": "Some of these results are doubtful; see the notes after them.", "values": {"formation_energy_eV_per_atom": -2.356, "energy_above_hull_meV_per_atom": 0, "cohesive_energy_eV_per_atom": 5.59, "band_gap_eV": 5.47, "gap_is_direct": true, "least_direct_gap_eV": 5.47, "density_g_per_cm3": 4.19, "volume_Å3_per_atom": 12.21, "magnetic_order": "none", "formation_energy_with_spin_orbit_eV_per_atom": -2.355, "band_gap_with_spin_orbit_eV": 5.43, "least_direct_gap_with_spin_orbit_eV": 5.43, "dimensions_of_bonding": 2, "is_polar": false, "nearest_neighbours_Å": {"H–P": 1.39, "P–O": 1.52, "Hf–O": 2.05}, "neighbours": {"Hf": "6 O at 2.05 Å [HfO₆ octahedron]", "H": "1 P at 1.39 Å", "P": "1 H at 1.39 Å and 3 O at 1.52 Å", "O": "1 P at 1.52 Å and 1 Hf at 2.05 Å (P–O–Hf 162°)"}, "lowest_mixture_of_other_formulas": [{"formula": "HfP2O7", "space_group": "P2_1/c", "share_of_atoms": 0.545, "formation_energy_eV_per_atom": -2.908, "structure_is_from": "the Materials Project"}, {"formula": "Hf2O(PO4)2", "space_group": "C2/m", "share_of_atoms": 0.236, "formation_energy_eV_per_atom": -3.155, "structure_is_from": "the Materials Project"}, {"formula": "PH3", "space_group": "Pnma", "share_of_atoms": 0.145, "formation_energy_eV_per_atom": -0.027, "structure_is_from": "our own calculations"}, {"formula": "H2", "space_group": "I4/mmm", "share_of_atoms": 0.073, "formation_energy_eV_per_atom": -0.004, "structure_is_from": "the Materials Project"}], "energy_above_that_mixture_meV_per_atom": -20}, "structure": {"cell": {"a": 5.433, "c": 5.253}, "sites": [["Hf", "1a", 0, 0, 0], ["H", "2d", "1/3", "2/3", 0.4258], ["P", "2d", "1/3", "2/3", 0.6913], ["O", "6i", 0.1787, 0.8213, 0.7759]], "relaxed_in": "r²SCAN+rVV10", "before_relaxation": {"source": "a calculated one, made by putting other elements into a structure from the Materials Project or the Crystallography Open Database and relaxing it with the learned potential PET-OMat", "space_group": "P-3m1", "cell": {"a": 5.454, "c": 5.985}, "sites": [["Hf", "1a", 0, 0, 0], ["H", "2d", "1/3", "2/3", 0.4923], ["P", "2d", "1/3", "2/3", 0.7267], ["O", "6i", 0.178, 0.822, 0.8008]]}}, "notes_on_the_results": {"notes": ["DFT reaches this structure both by itself and after a learned potential has taken the relaxation's first steps. No distortion of lower symmetry was looked for, except any that an order of spins or orbitals brings, so the crystal may be unstable against one.", "Through its 6 O, Hf shares corners with 6 P. Through its 1 H and 3 O, P shares corners with 3 Hf.", "The strongest bonds, judged by their lengths, form layers, and the shortest contact between those is H–O at 2.92 Å. Between atoms other than H it is O–O at 3.35 Å.", "Another structure of this formula, one from OQMD in space group P-3, lies 1 meV per atom below the crystal, which counts as a tie, and has nearly the same volume.", "No moments survive from a start with parallel spins.", "The band gap is direct, at Γ."]}, "run_times": {"relaxation_and_ground_state": ["r²SCAN+rVV10 single point, 3 runs (11 atoms): from 3 s (4×4×4 k-mesh) to 12 s (72 k-points, spin-polarised) on 4 vCPUs, summing to 22 s.", "r²SCAN+rVV10 relaxation, 4 runs (11 atoms): from 5 s (5×5×5 k-mesh, 2 steps) to 13 s (4×4×4 k-mesh, 7 steps) on 4 vCPUs, summing to 40 s.", "r²SCAN+rVV10 relaxation (11 atoms, 336 k-points, 2 steps): 4 s on 16 vCPUs (AMD EPYC).", "r²SCAN+rVV10 single point with band energies, 2 runs (11 atoms, 5×5×5 k-mesh): 7 s (bands at 3 k-points) and 16 s (bands at 74 k-points) on 4 vCPUs (Intel Xeon).", "r²SCAN+rVV10+SOC single point with band energies (11 atoms, 4×4×4 k-mesh, bands at 7 k-points): 16 s on 4 vCPUs (Intel Xeon Platinum 8175M).", "Together these used 7.8 vCPU-minutes."]}}